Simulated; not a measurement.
{"formula": "C12H24MgO2", "space_group": "P-1", "property": "Seebeck coefficient against doping and temperature", "of": {"carriers": "holes"}, "method": {"name": "Boltzmann equation at a constant relaxation time, on HSE06's bands with spin–orbit coupling, as our own script fitted them to its levels and r²SCAN's", "program": "The DFT code and BoltzTraP2 26.3.1", "known_error": "In our only tests with gaps over 1 eV in r²SCAN, on three oxides and TiCoSb, whose gaps reach 2.2 eV, it fell short of all 14 measured coefficients, typically by a third. Our checks add no k-points between the lines that a note describes, so a value can occasionally be off by several times what they show, above all where many bands cross near an edge, as in a supercell."}, "notes": ["Each mass is that of one parabolic band with as many holes and the same conductivity or Seebeck coefficient.", "While one sign of carrier conducts, the coefficient depends on how the relaxation time changes with energy, and not on its length. The second set of values has scattering in proportion to the density of states, which in doped crystals missed measurements by more, nearly always falling short, and sometimes had the wrong sign.", "The highest power factor is sought among the dopings of 10¹⁷ to 10²¹ per cm³ that give the coefficient the carriers' own sign, and leave the Fermi level within 0.5 eV of the gap.", "Doping only moves the Fermi level in the static crystal's bands, which is crude at 10²¹ per cm³. Phonon drag and polarons are left out, and whether the crystal can be so doped or so heated isn't calculated.", "The remaining notes are on the crystal's structure and ground state.", "The gap in r²SCAN+rVV10 is typically 20 to 30% too narrow, by our tests."], "caution": "Some of these results are doubtful; see the notes after them.", "values": {"net_doping_per_cm3": [1e+18, 1e+19, 1e+20, 1e+21], "seebeck_coefficient_microvolt_per_K": {"300 K": [691, 493, 292, 69], "600 K": [698, 500, 299, 75], "900 K": [720, 522, 322, 117]}, "seebeck_coefficient_with_scattering_by_density_of_states_microvolt_per_K": {"300 K": [679, 480, 280, 62], "600 K": [699, 500, 300, 83], "900 K": [771, 573, 376, 207]}, "seebeck_coefficient_by_axis_microvolt_per_K": {"best conducting": {"300 K": [694, 495, 295, 71], "600 K": [700, 501, 301, 77], "900 K": [724, 525, 326, 122]}, "second": {"300 K": [670, 471, 270, 46], "600 K": [685, 486, 286, 60], "900 K": [692, 494, 293, 70]}, "third": {"300 K": [687, 488, 288, 69], "600 K": [696, 497, 297, 72], "900 K": [699, 500, 299, 75]}}, "conductivity_over_relaxation_time_1e18_per_ohm_m_s": {"300 K": [0.0014, 0.014, 0.14, 0.99], "600 K": [0.00074, 0.0074, 0.072, 0.52], "900 K": [0.00052, 0.0052, 0.05, 0.38]}, "conductivity_over_relaxation_time_by_axis_1e18_per_ohm_m_s": {"best conducting": {"300 K": [0.0037, 0.037, 0.36, 2.6], "600 K": [0.002, 0.02, 0.19, 1.4], "900 K": [0.0014, 0.014, 0.13, 1.0]}, "second": {"300 K": [0.00043, 0.0043, 0.041, 0.25], "600 K": [0.00019, 0.0019, 0.019, 0.12], "900 K": [0.00012, 0.0012, 0.012, 0.082]}, "third": {"300 K": [0.00016, 0.0016, 0.015, 0.1], "600 K": [8e-05, 0.00079, 0.0077, 0.055], "900 K": [5.3e-05, 0.00053, 0.0052, 0.037]}}, "fermi_level_below_the_valence_band_top_eV": {"300 K": [-0.18, -0.12, -0.06, 0.01], "600 K": [-0.39, -0.27, -0.15, -0.01], "900 K": [-0.59, -0.42, -0.23, -0.03]}, "conductivity_mass_in_electron_masses": {"300 K": [20, 20, 20, 28], "600 K": [38, 38, 39, 54], "900 K": [54, 54, 56, 74]}, "seebeck_mass_in_electron_masses": {"300 K": [4.6, 4.6, 4.4, 2.4], "600 K": [2.4, 2.4, 2.3, 1.3], "900 K": [1.9, 1.9, 1.9, 1.4]}, "highest_power_factor_over_relaxation_time_1e10_W_per_m_K2_s": {"300 K": 1.5, "600 K": 0.81, "900 K": 0.74}, "doping_at_that_power_factor_per_cm3": {"300 K": 3e+20, "600 K": 3e+20, "900 K": 4e+20}, "seebeck_coefficient_at_that_power_factor_microvolt_per_K": {"300 K": 202, "600 K": 205, "900 K": 203}, "gap_of_these_bands_eV": 4.67}, "structure": {"cell": {"a": 7.225, "b": 7.734, "c": 11.6, "alpha": 86.19, "beta": 81.33, "gamma": 70.58}, "sites": [["Mg", "2i", 0.2162, 0.1607, 0.2326], ["H", "2i", 0.052, 0.571, 0.1449], ["H", "2i", -0.076, 0.9592, 0.3618], ["H", "2i", 0.0675, 0.3548, 0.6235], ["H", "2i", 0.0623, 0.9235, 0.0776], ["H", "2i", 0.1451, 0.2264, 0.8133], ["H", "2i", 0.137, 0.6109, 0.569], ["H", "2i", 0.136, 0.7007, 0.9055], ["H", "2i", 0.1895, 0.5609, 0.3261], ["H", "2i", 0.1811, 0.1942, 0.4641], ["H", "2i", 0.1737, 0.3251, 0.0128], ["H", "2i", 0.2825, 0.7506, 0.5903], ["H", "2i", 0.2661, 0.8257, 0.8092], ["H", "2i", 0.1581, 0.8535, 0.4112], ["H", "2i", 0.282, 0.7369, 0.0934], ["H", "2i", 0.3619, 0.2895, 0.4062], ["H", "2i", 0.312, -0.0024, 0.9578], ["H", "2i", 0.3921, 0.4189, 0.8553], ["H", "2i", 0.3497, 0.3541, 0.6696], ["H", "2i", 0.3975, 0.3182, 0.0541], ["H", "2i", 0.3883, 1.029, 0.6233], ["H", "2i", 0.4704, 0.1106, 0.8866], ["H", "2i", 0.5268, 0.4576, 0.6101], ["H", "2i", 0.4303, 0.8762, 0.4336], ["H", "2i", 0.537, 0.5577, 0.7982], ["C", "2i", 0.0118, 0.6999, 0.1906], ["C", "2i", 0.052, 0.6728, 0.3174], ["C", "2i", 0.0703, 0.8555, 0.3423], ["C", "2i", 0.1371, 0.8173, 0.1377], ["C", "2i", 0.2239, 0.6425, 0.6286], ["C", "2i", 0.222, 0.7021, 0.8199], ["C", "2i", 0.3144, 0.1696, 0.3986], ["C", "2i", 0.3005, 0.2341, 0.0534], ["C", "2i", 0.4007, 0.5289, 0.7931], ["C", "2i", 0.3881, 0.479, 0.6686], ["C", "2i", 0.4127, 0.07, 0.9746], ["C", "2i", 0.4736, -0.0013, 0.4383], ["O", "2i", 0.0932, 0.7092, 0.7345], ["O", "2i", 0.1719, 0.9066, 0.235]], "relaxed_in": "r²SCAN+rVV10", "starting_structure": "a measured one from the Crystallography Open Database"}, "ground_state": {"method": "r²SCAN+rVV10", "program": "dft", "energy_above_hull_meV_per_atom": 224, "magnetic_order": "none"}, "notes_on_the_results": {"notes": ["The holes are so heavy that they may hop rather than move in bands, which the calculation assumes.", "The bands are r²SCAN's, corrected by a fit to HSE06's own levels at 36 k-points. Near the edges the fit misses a point that is left out of it by about 1 meV, on average.", "The bands have a gap of 4.67 eV, against a gap of 3.82 eV in r²SCAN with spin–orbit coupling.", "Within 0.3 eV of their top, the valence bands have maxima at the zone-boundary point k = (0.5, 0, 0.5) (one valley). Here k is in the reciprocal axes of the conventional cell. Valleys with a barrier of under 15 meV between them count as one. Where two bands cross, the interpolation can make the crossing look like a valley.", "The sums count the calculated bands' states within 1.2 eV of the band edges, with BoltzTraP2's limit on the Fermi function's argument (fd._FD_XMAX) set to 60. For the second set, our script finds the mean squared velocity at each energy in bins of 0.005 meV, on up to eight randomly shifted k-meshes.", "BoltzTraP2 interpolated the bands from 367 k-points that symmetry leaves distinct, and misses further points near the edges by about 1 meV. The crystal's lattice planes lie up to 11.5 Å apart, so each k-point near a band edge was put on a line of 12 across the zone, at right angles to those planes. As a check, the sums were repeated with lines of half as many, and with a Fourier series that is smoother from one line to the next, each time with other random shifts. That changes the given tables of Seebeck coefficients and conductivities by 1% or less, with a coefficient's size taken as at least 86 μV/K and at most 500.", "The values without an axis are for grains of all orientations side by side. In so low a symmetry the axes are the conductivity's principal ones, which are found anew at each doping and temperature. It can conduct under 5% as well along the third as it does at best, so the coefficient there is of little use.", "The remaining notes are on the crystal's structure and ground state.", "The crystal's relaxation moved far from the starting structure.", "Its volume ends 8% smaller than in the measured structure from which it began. The calculation leaves out thermal and zero-point expansion."]}, "run_times": {"this_property": ["r²SCAN single point, 2 runs (78 atoms): 11 s (18 k-points) and 26 s (75 k-points) on 16 vCPUs (AMD EPYC).", "r²SCAN single point with band energies, 3 runs (78 atoms, 18 k-points): from 16 s (bands at 15 k-points) to 27 s (bands at 54 k-points) on 16 vCPUs (AMD EPYC), summing to 63 s.", "r²SCAN+SOC single point with band energies, 4 runs (78 atoms, 18 k-points): from 42 s (bands at 6 k-points) to 2.0 min (bands at 50 k-points) on 16 vCPUs (Intel Xeon), summing to 5.7 min.", "Gaussian-process model of a hybrid's correction to the bands, 3 runs: 1 s each on 4 vCPUs (AMD EPYC), summing to 3 s.", "HSE06+SOC single point with band energies, 4 runs (78 atoms, 8 k-points, light settings): from 87 s (bands at 6 k-points) to 2.1 min (bands at 9 k-points) on 32 vCPUs, summing to 7.1 min.", "r²SCAN+SOC single point with band energies, 4 runs (78 atoms, 18 k-points, bands at 69 k-points): 1.8 to 5.4 min each on 16 vCPUs (Intel Xeon), summing to 14 min.", "BoltzTraP2, band interpolation and Boltzmann transport, 3 runs (78 atoms, 13 bands): from 25 s to 32 s (both of those: 367 irreducible k-points) on 4 vCPUs (AMD EPYC), summing to 83 s.", "BoltzTraP2, band interpolation and search for valleys (78 atoms, 13 bands, 97 irreducible k-points): 5 s on 4 vCPUs (AMD EPYC).", "Together these used 9.7 vCPU-hours."]}}